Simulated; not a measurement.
{"formula": "Ir2MnGa", "space_group": "Fm-3m", "property": "relaxed structure and formation energy", "method": {"name": "r²SCAN", "program": "our DFT code", "known_error": "On magnetic metals in our tests, it missed measured formation enthalpies by 0.08 eV per atom and volumes by 2% on average."}, "notes": ["A learned potential took the relaxation's first steps, and DFT finished it. No distortion of lower symmetry was looked for, except any that an order of spins or orbitals brings, so the crystal may be unstable against one.", "The values with spin–orbit coupling rest on a further run, with no atom moved and the spins started along c. All the others leave it out. In our tests on six compounds, our DFT code and VASP differed by 0.01 eV per atom on average in the coupling's effect on the formation energy.", "The hull is built from a list of measured and predicted phases of these elements, in the same method. Most of those were relaxed by a learned potential and then loosely by DFT, which in a few left the potential's cell as it was.", "In our tests the cohesive energies of 22 transition metals missed by 0.4 eV per atom on average, and a compound carries its elements' errors in proportion.", "The states at the Fermi level are averaged over about 0.1 eV.", "Our list of phases has no other structure of this formula, so none was compared.", "The relaxed crystal is itself among the listed phases, one from the Materials Project.", "r²SCAN can give a metal moments that are too large, or that the real one lacks, and can choose the wrong order."], "caution": "Some of these results are doubtful; see the notes after them.", "structure": {"cell": {"a": 6.053}, "sites": [["Ir", "8c", 0.25, 0.25, 0.25], ["Mn", "4a", 0, 0, 0], ["Ga", "4b", 0.5, 0.5, 0.5]], "relaxed_in": "r²SCAN", "before_relaxation": {"source": "a calculated one from the Materials Cloud three-dimensional crystals database, as copied in the data set Massive Atomic Diversity", "space_group": "Fm-3m", "cell": {"a": 6.008}, "sites": [["Ir", "8c", 0.25, 0.25, 0.25], ["Mn", "4a", 0, 0, 0], ["Ga", "4b", 0.5, 0.5, 0.5]]}}, "values": {"formation_energy_eV_per_atom": -0.498, "energy_above_hull_meV_per_atom": 0, "cohesive_energy_eV_per_atom": 5.58, "band_gap_eV": 0.0, "states_at_fermi_level_per_eV_per_atom": 0.43, "unenhanced_sommerfeld_coefficient_mJ_per_K2_per_mol_of_atoms": 1.02, "density_g_per_cm3": 15.25, "volume_Å3_per_atom": 13.86, "magnetic_order": "antiferromagnetic", "kind_of_order_is_decided_in_this_method": true, "net_moment_μB_per_formula_unit": 0.0, "formation_energy_with_spin_orbit_eV_per_atom": -0.476, "band_gap_with_spin_orbit_eV": 0.0, "states_at_fermi_level_with_spin_orbit_per_eV_per_atom": 0.46, "dimensions_of_bonding": 3, "is_polar": false, "nearest_neighbours_Å": {"Ir–Ga": 2.62, "Ir–Mn": 2.62}, "neighbours": {"Ir": "4 Ga at 2.62 Å, 4 Mn at 2.62 Å and 6 Ir at 3.03 Å", "Mn": "8 Ir at 2.62 Å and 6 Ga at 3.03 Å", "Ga": "8 Ir at 2.62 Å and 6 Mn at 3.03 Å"}, "lowest_mixture_of_other_formulas": [{"formula": "MnIr4Ga3", "space_group": "I4/mmm", "share_of_atoms": 0.667, "formation_energy_eV_per_atom": -0.489, "structure_is_by_analogy": true}, {"formula": "MnIr", "space_group": "P4/mmm", "share_of_atoms": 0.333, "formation_energy_eV_per_atom": -0.471, "structure_is_by_analogy": true}], "energy_above_that_mixture_meV_per_atom": -15}, "notes_on_the_results": {"notes": ["The formation energy is relative to fcc Ir, antiferromagnetic δ-Mn (lower in r²SCAN than its usual form) and α-Ga.", "In its magnetic order, a distortion shifts atoms by up to 0.01 Å, which is averaged out in the structure that is given."]}, "run_times": {"relaxation_and_ground_state": ["Our DFT code, r²SCAN single point, 7 runs (spin-polarised): from 3 s (4 atoms, 6×6×6 k-mesh) to 54 s (8 atoms, 864 k-points) on 4 vCPUs, summing to 2.6 min.", "Our DFT code, r²SCAN single point (16 atoms, 256 k-points, spin-polarised, light settings): 11 s on 16 vCPUs (AMD EPYC).", "Our DFT code, r²SCAN relaxation (4 atoms, 9×9×9 k-mesh, spin-polarised, 4 steps): 44 s on 4 vCPUs (Intel Xeon).", "Our DFT code, r²SCAN relaxation, 2 runs (spin-polarised): 29 s (8 atoms, 392 k-points, 6 steps) and 43 s (4 atoms, 16×16×16 k-mesh, 4 steps) on 16 vCPUs (AMD EPYC).", "Our DFT code, r²SCAN single point with band energies (8 atoms, 864 k-points, bands at 213 k-points, spin-polarised): 24 s on 16 vCPUs (AMD EPYC).", "Our DFT code, r²SCAN single point with density of states (8 atoms, 196 k-points, 1,568-point k-mesh for the density of states, spin-polarised): 6 s on 16 vCPUs (AMD EPYC).", "Our DFT code, r²SCAN+SOC single point with density of states (8 atoms, 196 k-points, 1,568-point k-mesh for the density of states): 2.0 min on 16 vCPUs (AMD EPYC).", "Together these used 76 vCPU-minutes."]}}